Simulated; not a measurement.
{"formula": "MnIrPdAl", "space_group": "I-4m2", "property": "plasma frequency and Fermi velocity", "method": {"name": "r²SCAN", "program": "The DFT code and BoltzTraP2 26.3.1", "known_error": "In our tests on 28 metals, its plasma frequencies missed the measured ones by 13% in the median and were mostly too high, most of all in the magnets Fe and FeSn, at 1.7 and 2.6 times the measured."}, "notes": ["BoltzTraP2 interpolated the bands from 168 irreducible k-points. The sums over the Fermi surface are at 300 K, without spin–orbit coupling. The plasma frequency is Drude's, unscreened. All electrons are taken to have one mean free path λ, which isn't calculated. Correlations that make electrons heavier are left out.", "These are the figures of the magnetic order that is given, and can change much with that order.", "The remaining notes are on the crystal's structure and ground state.", "r²SCAN can give a metal moments that are too large, or that the real one lacks, and can choose the wrong order."], "caution": "The crystal's structure or ground state is in some doubt; see the notes after the results.", "values": {"plasma_frequency_eV": 3.19, "rms_fermi_velocity_1e5_m_per_s": 6.37, "resistivity_times_mean_free_path_1e-16_ohm_m2": 31.5, "lowest_plasma_frequency_eV": 2.89, "highest_plasma_frequency_eV": 3.72, "resistivity_times_mean_free_path_along_best_axis_1e-16_ohm_m2": 23.3, "resistivity_times_mean_free_path_along_worst_axis_1e-16_ohm_m2": 38.2}, "structure": {"cell": {"a": 4.14, "c": 6.56}, "sites": [["Mn", "2a", 0, 0, 0], ["Ir", "2c", 0, 0.5, 0.25], ["Pd", "2d", 0, 0.5, 0.75], ["Al", "2b", 0, 0, 0.5]], "relaxed_in": "r²SCAN", "starting_structure": "a calculated one from the Alexandria database"}, "ground_state": {"method": "r²SCAN", "program": "dft", "energy_above_hull_meV_per_atom": 44, "magnetic_order": "antiferromagnetic"}, "notes_on_the_results": {"notes": ["The plasma frequency is 2.89 eV in the ab plane and 3.72 along c, with a root mean square of 3.19. On their own k-mesh, these sums have 0.14 states per eV and atom at the Fermi level.", "The resistivity times λ is 38.2 × 10⁻¹⁶ Ω m² in the ab plane and 23.3 along c, with a harmonic mean of 31.5.", "The remaining notes are on the crystal's structure and ground state.", "The crystal's relaxation began in space group F-43m with 4 atoms in the primitive cell, and didn't keep that symmetry.", "Against the structure on which the magnetic orders were first compared, the lowest one's relaxation strains the crystal by up to 7.5%."]}, "run_times": {"this_property": ["r²SCAN single point with band energies, 3 runs (8 atoms, 720 k-points, spin-polarised): from 16 s (bands at 75 k-points) to 23 s (bands at 320 k-points) on 16 vCPUs (AMD EPYC), summing to 57 s.", "BoltzTraP2, band interpolation and Boltzmann transport, 2 runs (8 atoms, 16 bands): 9 s (168 irreducible k-points) and 10 s (75 irreducible k-points) on 4 vCPUs (Intel Xeon).", "Together these used 16 vCPU-minutes."]}}